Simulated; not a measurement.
{"material": "amorphous Ga₀.₉Y₀.₁O₁.₅ on 4H-SiC", "family": "amorphous insulators on GaN and silicon carbide", "design": {"channel": "4H-SiC", "host": "Ga", "guest": "Y", "share": 0.1, "nitrogen": 0}, "what": "band alignment of amorphous Ga₀.₉Y₀.₁O₁.₅ on 4H-SiC(0001)", "method": "The line-up is the mean of 10 stacks in r²SCAN, and the insulator's edges are the median of 6 vibrating cells in dielectric-dependent PBE0. All were quenched with the learned potential PET-MAD. The channel's edges are HSE06's, with spin–orbit coupling. The code is our DFT code, but for the channel's lattice and spin–orbit shift and the permittivity, which are VASP's. The interfaces are abrupt, with no interlayer. A stack has a gap if r²SCAN gives it over 0.3 eV at its one k-point. The others are averaged in, and the barriers are unsound if they are the majority. The optical permittivity is from r²SCAN in VASP.", "check_against_measurements": {"summary": "Barriers for holes were compared with 18 photoemission values from three groups, mostly of simple oxides on GaN. A change of insulator within one group's values was 0.63 eV off, against 1.03 eV for predicting no change, but among the metal oxides alone it was hardly better than predicting no change. Barriers for electrons failed the same check (1.6 eV off, no better than no change), and oxynitrides, the interface's own dipole and the other properties are unchecked.", "properties": {"barrier for holes": {"bar": "missed, with an error in a change of 0.63 eV, where 0.5 was allowed and predicting no change gives 1.03", "least_change_taken_as_resolved": "0.65 eV"}}, "failed": {"barrier for electrons": "an error in a change of 1.63 eV, against a bar of 0.50 and 1.60 for predicting no change"}}, "caveats": ["The hybrid's gaps of these glasses can miss those of real films by about 2 eV either way. Silica's is 9.9 eV against a measured 8.9 (Afanas'ev and Stesmans, 2000), and MgO's barriers on GaN are 2.3 eV for holes and 0.1 for electrons, against a measured 1.2 and 2.8 (Supardan and colleagues, 2019)."], "caution": "Some of these results are doubtful; see the notes after them.", "percent_of_stacks_with_a_gap": 100.0, "channel_gap_ev": 3.137, "values": {"electron_barrier_ev": -0.74, "hole_barrier_ev": 2.473, "insulator_gap_ev": 4.87, "density_g_cm3": 4.998, "optical_permittivity": 3.418}, "standard_errors_of_sampling": {"electron_barrier_ev": 0.105, "hole_barrier_ev": 0.118, "insulator_gap_ev": 0.067, "density_g_cm3": 0.055, "optical_permittivity": 0.03}, "definitions": "The barrier for holes is the channel's valence edge less the insulator's, and that for electrons is the insulator's conduction edge less the channel's. By our own rule, the glass's valence edge passes over one filled level for every 20 anions, which in oxides usually puts it 0.2 to 0.7 eV under the highest, and with nitrogen can put it further. Its conduction edge passes over up to as many empty levels that are spread over fewer than ten atoms.", "notes_on_the_results": {"known_limit": "Against 12 measured cases on GaN and SiC, ten of this method's conduction edges were within about 0.8 eV, as often high as low. MgO's was about 3 eV too low, and that of an oxide of Al and Ti 1.5 eV too high. So a change in the barrier for electrons between insulators was no better than predicting none. "}, "run_times": ["r²SCAN and HSE06 on the channel's crystal in our DFT code (8 atoms): 8 s on 16 vCPUs (Intel Xeon).", "melt, quench and vibrations of the glass with PET-MAD, 6 runs (120 atoms): 2,027 to 2,249 s each on 4 vCPUs (AMD EPYC).", "r²SCAN relaxation of the glass in our DFT code, 6 runs (120 atoms): 120 to 262 s each on 16 vCPUs (AMD EPYC).", "levels of the glass in our DFT code, once with HSE06 and twice with dielectric-dependent PBE0, 6 runs (120 atoms): 415 to 576 s each on 16 vCPUs (AMD EPYC, Intel Xeon).", "melt and quench of the insulator on the channel with PET-MAD, 10 runs (290 atoms): 598 to 3,081 s each on 16 vCPUs (AMD EPYC, Intel Xeon).", "r²SCAN relaxation of the stack in our DFT code, 10 runs (386 atoms): 175 to 486 s each on 16 vCPUs (AMD EPYC, Intel Xeon)."]}